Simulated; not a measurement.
{"formula": "Sn5(BF4)F9", "space_group": "P2_1/c", "property": "point defect", "of": {"defect": "interstitial H"}, "method": {"name": "r²SCAN+rVV10 supercell at one k-point, searched from several starting structures in PBEsol, corrected for its size, and set against HSE06's band edges", "program": "VASP 6.6.1, with our DFT code for the band edges and the permittivity, and pydefect 0.10.1 for the correction", "known_error": "Hydrogen's levels were 0.07 eV from measured ones on average in eight semiconductors, though in wide gaps it came out deep where a shallow state is also seen; formation energies were 0.5 eV off for Schottky and Frenkel pairs, nearly all in halides, and a like calculation of neutral oxygen vacancies was 0.8 eV off."}, "notes": ["Charges from +1 to −1 were calculated, in a supercell of 152 atoms whose images lie 13.8 Å apart. There, at one mean-value k-point, away from Γ, VASP relaxed twelve defect structures with PBEsol, and then, with r²SCAN+rVV10, the best at each charge that the defect held. A relaxation stops, often at its first step in the second functional, once it is predicted to gain under 4 meV more in the first or 8 meV in the second, and that gain is counted. One that runs out of steps may have up to 50 meV left. The size correction (after Kumagai and Oba) uses a static permittivity of 10.8 to 17.4 by axis.", "Only its likeliest places were calculated, so a lower one may have been missed. Only the nearest neighbours are listed, so longer bonds may be left out. HSE06 often makes so wide a gap too narrow, by a few tenths of an eV or, in the widest, by over 2 eV, so levels may lie further from one edge or both than is given, and one just inside the true gap may be missed. The edges' error also passes into the formation energies of charged states, and of those with a shallow or localised carrier.", "The remaining notes are on the crystal's structure and ground state.", "The gap of a halide in r²SCAN+rVV10 is typically 25 to 35% too narrow, by our tests."], "caution": "Some of these results are doubtful; see the notes after them.", "structure": {"cell": {"a": 13.453, "b": 7.546, "c": 13.801, "beta": 119.36}, "sites": [["Sn", "4e", 0.0517, 0.109, 0.3423], ["Sn", "4e", 0.1251, 0.5961, 0.5054], ["Sn", "4e", 0.2348, 0.084, 0.6811], ["Sn", "4e", 0.2982, 0.6096, 0.8183], ["Sn", "4e", 0.3791, 0.16, 0.9984], ["B", "4e", 0.4237, 0.6989, 0.1328], ["F", "4e", 0.0132, 0.1396, 0.9541], ["F", "4e", 0.078, 0.0908, 0.6834], ["F", "4e", 0.1179, 0.0162, 0.5026], ["F", "4e", 0.1452, 0.6229, 0.8242], ["F", "4e", 0.1934, 0.0307, 0.1639], ["F", "4e", 0.2017, 0.6952, 0.176], ["F", "4e", 0.2266, 0.1545, 0.0014], ["F", "4e", 0.2713, 0.1677, 0.3666], ["F", "4e", 0.3038, 0.5249, 0.3711], ["F", "4e", 0.3645, 0.6373, 0.6088], ["F", "4e", 0.3555, 0.5749, 0.0509], ["F", "4e", 0.445, 0.6388, 0.2362], ["F", "4e", 0.4741, 0.2244, 0.3688]], "relaxed_in": "r²SCAN+rVV10", "starting_structure": "a calculated one from the Materials Project"}, "values": {"host_band_gap_eV": 4.92, "stable_charges": [1, -1], "transition_levels": [{"charges": "+1/-1", "above_valence_band_eV": 2.73, "below_conduction_band_eV": 2.19}], "formation_energy_with_fermi_level_at_valence_band_top_eV": {"+1": -1.03, "0": 2.43, "-1": 4.44}, "formation_energy_with_fermi_level_in_mid_gap_eV": 1.44, "growth_for_these_energies": {"favours_the_defect": "most", "chemical_potentials_from_elements_at_0_K_eV": {"H": -0.71}, "in_equilibrium_with": ["H₂ gas at 1000 K and 1 bar"]}}, "ground_state": {"method": "r²SCAN+rVV10", "program": "our DFT code", "energy_above_hull_meV_per_atom": 0, "magnetic_order": "none"}, "notes_on_the_results": {"notes": ["Aligned by the mean electrostatic potential, HSE06's valence-band top lies 0.38 eV below r²SCAN+rVV10's, and its conduction-band bottom 0.36 eV above r²SCAN+rVV10's, whose gap is 4.19 eV with the supercell's settings. These values leave out spin–orbit coupling, which narrows the ground state's gap by 0.03 eV. Unless it is said below, a deep level stays put while those edges move, so its depth changes by that edge's shift.", "The level (+1/−1) takes more than one electron at once (negative U), and there the charge 0 lies 0.72 eV higher.", "At a charge of +1, it has 2 F at 1.14 Å. At a charge of −1, it has 1 Sn at 1.79 Å, and 2 F atoms have moved 0.7 to 0.9 Å away from it.", "At a charge of −1 at least one starting structure didn't settle, or rearranged the whole cell, and is left out.", "H₂ is taken as no richer than at 1000 K and 1 bar, and all else is at 0 K. Steam and hydrogen's other gaseous compounds are counted only as solids at 0 K, so in a crystal that hydrogen reduces easily the true formation energy is higher. With the Fermi level less than 1.03 eV above the valence-band top, or less than 0.48 eV below the conduction-band bottom, its energy is below zero, so it would form until it had pushed the Fermi level back.", "The remaining notes are on the crystal's structure and ground state.", "The crystal's relaxation moved far from the starting structure."]}, "run_times": {"this_property": ["Our DFT code, r²SCAN single point, 2 runs (76 atoms): 9 s (9 k-points) and 35 s (45 k-points) on 16 vCPUs (AMD EPYC).", "Our DFT code, r²SCAN single point with band energies, 4 runs (76 atoms): from 26 s (24 k-points, bands at 4 k-points) to 70 s (9 k-points, bands at 52 k-points) on 16 vCPUs (AMD EPYC), summing to 3.1 min.", "Our DFT code, HSE06 single point with band energies (76 atoms, 9 k-points, bands at 3 k-points): 11 min on 32 vCPUs (AMD EPYC).", "Our DFT code, r²SCAN DFPT Γ-point phonons, permittivity and Born charges with their ground state (76 atoms, 9 k-points, further k-points of its own for the field's response): 6.0 min on 16 vCPUs (AMD EPYC).", "pydefect, finite-size charge corrections, 13 runs: 2 to 3 s each on 4 vCPUs, summing to 30 s.", "Its runs, timed or not, include those on the perfect crystal, and any on an element, but not those behind its hull of competing phases."]}}